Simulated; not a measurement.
{"formula": "NH4LuP2O7", "space_group": "P2_1/c", "property": "spin–orbit splittings at the band edges", "method": {"name": "r²SCAN with spin–orbit coupling", "program": "dft", "known_error": "In our tests on 11 semiconductors with no atom heavier than tellurium, r²SCAN's split-off energies were typically 5% under the measured ones (in Carrier and Wei, arXiv:cond-mat/0403409), while its gaps are usually too narrow, and its spin splittings have had only one test against measurement (Sakano et al., arXiv:1205.3005)."}, "notes": ["The bands, and so the gap, were made self-consistent with spin–orbit coupling, with no atom moved.", "The crystal has an inversion, which with time reversal keeps every level twofold, so no band's spins are split.", "r²SCAN puts lutetium's filled 4f level too high, so it may form the valence top here or mix into it, where a real crystal's doesn't.", "Coordinates of k are in the reciprocal axes of the conventional cell.", "The remaining notes are on the crystal's structure and ground state.", "The gap in r²SCAN is typically 20 to 30% too narrow, by our tests."], "structure": {"cell": {"a": 7.721, "b": 10.921, "c": 8.644, "beta": 107.47}, "sites": [["N", "4e", 0.1755, 0.1782, 0.0741], ["H", "4e", 0.0992, 0.2089, 0.1458], ["H", "4e", 0.1159, 0.2107, 0.9586], ["H", "4e", 0.1671, 0.0849, 0.0701], ["H", "4e", 0.3092, 0.205, 0.1236], ["Lu", "4e", 0.2384, 0.5987, 0.2581], ["P", "4e", 0.1214, 0.6028, 0.8212], ["P", "4e", 0.4295, 0.6338, 0.6968], ["O", "4e", -0.0039, 0.5059, 0.7209], ["O", "4e", 0.0683, 0.7304, 0.7476], ["O", "4e", 0.1349, 0.5997, -0.0021], ["O", "4e", 0.3153, 0.6135, 0.5229], ["O", "4e", 0.3204, 0.5705, 0.809], ["O", "4e", 0.3903, 0.0679, 0.7602], ["O", "4e", 0.4535, 0.7319, 0.2475]], "relaxed_in": "r²SCAN", "starting_structure": "a calculated one from the Materials Project"}, "values": {"r²SCAN_gap_without_the_coupling_eV": 5.79, "r²SCAN_gap_with_the_coupling_eV": 5.73, "valence_top_at": "near k = (0.13, 0, 0.29)", "conduction_bottom_at": "Γ", "valence_spin_splitting_meV": 0, "valence_spin_splitting_coefficient_α_eV_Å": 0, "conduction_spin_splitting_meV": 0, "conduction_spin_splitting_coefficient_α_eV_Å": 0}, "ground_state": {"method": "r²SCAN", "program": "dft", "energy_above_hull_meV_per_atom": 0, "magnetic_order": "none"}, "notes_on_the_results": {"notes": ["Without the coupling, neither edge is a threefold level that lies clear of the other bands, so no split-off energy is given."]}, "run_times": {"this_property": ["r²SCAN+SOC single point with band energies (60 atoms, 16 k-points, with a search for the band edges over many further k-points): 53 s on 16 vCPUs (AMD EPYC)."]}}